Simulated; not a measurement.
{"formula": "YMnO3", "space_group": "P6_3/mmc", "property": "magnetocrystalline anisotropy and orbital moments", "method": {"name": "r²SCAN with spin–orbit coupling, in the projected form, by second variation", "program": "dft", "known_error": "Our tests hardly cover such a crystal, and so don't give its error. r²SCAN has no unique form for spins that can tilt. On 60 random magnets with small cells, in the DFT code but with older PAW data and coarser k-meshes, the spin–orbit part in its multicollinear form, which we trust less, differed from the projected form's by a median of 21%, and had the other sign for 6. In the projected form, second variation came within 10% of self-consistent runs for 56 of the 58 of those that had both."}, "notes": ["These values belong to the calculated collinear order, which may well not be the real one, and another order would have others.", "Spin–orbit coupling is added to the collinear state by second variation. In r²SCAN the spin moments within atomic spheres are Mn ±3.16 μB. This calculation leaves out the U, so its moments and gap differ from the ground state's. Without spin–orbit coupling, and on a rough k-mesh, the gap is about 0.8 eV.", "None of the insulators with first-row d³ or high-spin d⁵ ions that we set against measurement had a measured anisotropy over 0.3 meV per magnetic atom. Where the calculated one was larger, PBE and r²SCAN have differed by as much as a factor of two or three.", "The anisotropy is for 0 K, and includes the dipolar energy. We haven't tested the orbital moments against measurements.", "The remaining notes are on the crystal's structure and ground state.", "A real form can lie above another if it is made at high pressure or temperature. DFT can also misrank two forms, as r²SCAN puts rutile above anatase, and hcp Co above bcc.", "In our tests on oxides, the gap in r²SCAN with a U missed measured ones by 0.5 eV on average, and was about as often too wide as too narrow.", "r²SCAN+U can choose the wrong magnetic order, or give one to a crystal that really has none."], "caution": "Some of these results are doubtful; see the notes after them.", "structure": {"cell": {"a": 3.582, "c": 11.252}, "sites": [["Y", "2a", 0, 0, 0], ["Mn", "2c", "1/3", "2/3", 0.25], ["O", "2b", 0, 0, 0.25], ["O", "4f", "1/3", "2/3", 0.0846]], "relaxed_in": "r²SCAN+U (U = 1.7 eV on Mn)", "starting_structure": "a calculated one from the Materials Project"}, "values": {"anisotropy_constant_MJ_per_m3": -1.46, "anisotropy_energy_meV_per_magnetic_atom": -0.57, "easy_plane_at_right_angles_to": "c", "direction_is_clear_of_the_known_error": null, "orbital_moments_μB": {"spins along c": {"Mn": 0.004}, "spins along a": {"Mn": -0.016}}}, "measured": ["Measured on YMnO3 (hexagonal, P63cm): magnetic anisotropy constant -3.2 MJ/m³ (single crystal, uniaxial K1, derived assuming g = 2.0 and very small K2, antiferromagnetic resonance)."], "ground_state": {"method": "r²SCAN+U", "program": "dft", "energy_above_hull_meV_per_atom": 22, "magnetic_order": "antiferromagnetic"}, "notes_on_the_results": {"notes": ["In the calculated order, spins are opposed in 2/3 of the Mn–Mn pairs at 3.58 Å. The real crystal's pattern can be another.", "These values may be far off, even in sign, since it is an insulator whose Mn has 4 of one spin's d orbitals, and none of the other's, over 80% full.", "The spins come out lying in the plane at right angles to c. Along c they cost 0.57 meV per magnetic atom more, so K = −1.46 MJ/m³. Within the plane, a is easier than [120] by 0.10 meV per magnetic atom. The order has less symmetry than the crystal, and this is for the domain whose spins are reversed by the shortest step along [110] and kept by that along a.", "In meV per magnetic atom, the energy along a less that along c is made of −0.56 from spin–orbit coupling in second variation and −0.01 from the dipolar fields between the atoms (without a sample's shape). Half the change in each element's spin–orbit energy is Y +0.00, Mn −0.58, O +0.02. That splits what two elements cause together equally between them, and would add up to the first part if second order were exact.", "Orbital moments are means over a site's atoms, projected on orthogonalised (Löwdin) atomic orbitals, in second variation, and positive where parallel to the atom's spin.", "The dipolar part is summed over the spin density of the run without spin–orbit coupling. It leaves out each atom's field on itself, taking an atom to be all the points that lie nearest to it. With touching spheres as the atoms, it would be −0.03 meV per magnetic atom, in place of −0.01.", "In its projected form, r²SCAN sees the spin density only along the direction that is being tested, so a tilt of the spins away from that direction has no exchange field.", "The finest k-mesh has 512 points, with a smearing of 0.05 eV. The directions are compared by their free energies at that smearing. The PAW data and the cutoff, of 594 eV, are the defaults of the DFT code.", "The remaining notes are on the crystal's structure and ground state.", "The crystal lies 22 meV per atom above another structure of this formula, a measured one (COD 2011820) in space group P6_3cm.", "In its magnetic order, a distortion strains the crystal by up to 0.3%, which is averaged out in the structure that is given."]}, "run_times": {"this_property": ["r²SCAN single point, 2 runs (20 atoms, spin-polarised): 25 s (32 k-points) and 31 s (64 k-points) on 4 vCPUs (Intel Xeon).", "NumPy and SciPy, dipolar sum over the spin density: 19 s on 4 vCPUs (Intel Xeon).", "r²SCAN single point with force-theorem magnetic anisotropy, continued from the converged state, 2 runs (20 atoms, 64 k-points, spin-polarised): 1.8 min and 4.8 min (512-point k-mesh for the non-self-consistent bands) on 4 vCPUs (Intel Xeon).", "Together these used 31 vCPU-minutes."]}}